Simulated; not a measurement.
{"material": "amorphous ZrO₂ on InP", "family": "amorphous insulators on silicon, germanium and other cubic channels", "design": {"channel": "InP", "host": "Zr", "guest": null, "share": 0.3, "nitrogen": 0}, "what": "one periodic stack of amorphous ZrO₂ and InP(001), with two interfaces", "formula": "In48Zr46O104P40", "method": "A stack is periodic, with two abrupt interfaces on InP(001), and has no native oxide, interlayer, hydrogen or fixed charge. Both of the channel's faces end in In. The insulator has just enough extra anions to take the electrons of the faces' cut bonds. The insulator was melted and quenched between the faces by the learned potential PET-MAD, with every mass set to 25 u, under restraints that keep the channel whole, its back bonds free of anions, the anions apart and the film unpolarised. Then r²SCAN relaxed it for up to about eight steps at one k-point, with the channel's inner planes held, and lined up the two sides by the potentials at their atoms. The insulator's edges are medians over 6 cells of the glass alone, which PET-MAD quenched and r²SCAN relaxed. They are from PBE0 with 1/ε∞ of exact exchange, in one snapshot of PET-MAD's zero-point and 300 K vibrations. The channel's edges are HSE06's at r²SCAN's lattice, with the valence edge raised as spin–orbit coupling raises r²SCAN's. The code is our DFT code, but for the channel's lattice and spin–orbit shift and the glass's ε∞, which are VASP's.", "check_against_measurements": {"summary": "This method failed its check, against internal photoemission from one group on 12 channels and photoemission from seven groups on silicon. Between channels, a change in the insulator's conduction edge over the channel's valence edge was 0.68 eV off (root mean square), where 0.5 was allowed and predicting no change gives 0.70. A change of insulator was 0.69 eV off for electrons, against 0.64, and 0.87 for holes, against 0.92. Without silica, both were about twice as far off as predicting no change. Against internal photoemission, the conduction edges of insulators other than silica lay 0.5 eV too low on silicon, on average, and 0.5 eV too high on germanium. Barriers for holes were 0.7 eV too high on average, and Al₂O₃'s and HfO₂'s on silicon 0.9 to 2.3 eV too high. Nine of the alloy channels weren't compared, SiGe among them. The channel's gap, which the barrier for electrons subtracts, is unchecked, as are the density, the permittivity and the bonds.", "properties": {}}, "caveats": ["The potential feels no long-range field, and it sets where the ions near the interface end up, and so the interface's dipole. Melting eight pairs again in r²SCAN moved their mean barriers by up to 0.7 eV, and the standard errors leave that out.", "A stack has a gap if r²SCAN gives it over 0.3 eV at its one k-point. The others are averaged in, and the mean is unsound if they are the majority.", "By our own rule, a cell is partly crystallised if its cations' strongest Bragg peak is over half a perfect crystal's. Glassy ones have 0.15 to 0.4 of it, and some lie between.", "The hybrid's gaps of these glasses can miss those of real films by about 2 eV either way. Silica's is 9.9 eV against a measured 8.9 (Afanas'ev and Stesmans, 2000)."], "this_stack": {"electron_barrier_ev": 2.152, "hole_barrier_ev": 1.967, "r2scan_gap_at_one_k_point_ev": 1.711}, "mean_of_all_stacks": {"electron_barrier_ev": 2.071, "hole_barrier_ev": 2.048, "percent_with_a_gap": 100.0}, "partly_crystallised": false, "strongest_bragg_peak_of_the_cations": 0.249, "mean_atom_of_the_channel_faces": {"bonds_to_insulator_anions": 2.375, "bonds_to_insulator_cations": 0.125, "bonds_along_the_face": 0.0, "share_with_under_four_bonds": 0.062}, "largest_force_left_ev_angstrom": 0.22, "quench_ps": 14.1, "structure_from_learned_potential": {"lattice_angstrom": [[11.81, 0.0, 0.0], [0.0, 11.81, 0.0], [0.0, 0.0, 31.424]], "sites_fractional": [["In", 0.0392, 0.9972, 0.4829], ["In", 0.2183, 0.2312, 0.4603], ["In", 0.9904, 0.4902, 0.4827], ["In", 0.2066, 0.7184, 0.4667], ["In", 0.5234, 0.9994, 0.4773], ["In", 0.7589, 0.2274, 0.4663], ["In", 0.527, 0.5276, 0.4746], ["In", 0.7683, 0.7439, 0.4682], ["P", 0.1199, 0.3883, 0.4238], ["P", 0.3812, 0.1184, 0.4294], ["P", 0.1246, 0.8769, 0.4225], ["P", 0.3743, 0.6213, 0.4253], ["P", 0.6238, 0.3712, 0.4293], ["P", 0.8904, 0.1069, 0.421], ["P", 0.6262, 0.8669, 0.425], ["P", 0.8824, 0.61, 0.4236], ["In", 0.9957, 0.2496, 0.3769], ["In", 0.2529, 0.9993, 0.3762], ["In", 0.996, 0.7478, 0.3765], ["In", 0.2533, 0.5002, 0.3758], ["In", 0.5001, 0.2517, 0.3783], ["In", 0.7512, 0.9989, 0.3766], ["In", 0.4961, 0.7474, 0.3769], ["In", 0.7473, 0.495, 0.3776], ["P", 0.125, 0.125, 0.3288], ["P", 0.375, 0.375, 0.3288], ["P", 0.125, 0.625, 0.3288], ["P", 0.375, 0.875, 0.3288], ["P", 0.625, 0.125, 0.3288], ["P", 0.875, 0.375, 0.3288], ["P", 0.625, 0.625, 0.3288], ["P", 0.875, 0.875, 0.3288], ["In", 0.0, 0.0, 0.2819], ["In", 0.25, 0.25, 0.2819], ["In", 0.0, 0.5, 0.2819], ["In", 0.25, 0.75, 0.2819], ["In", 0.5, 0.0, 0.2819], ["In", 0.75, 0.25, 0.2819], ["In", 0.5, 0.5, 0.2819], ["In", 0.75, 0.75, 0.2819], ["P", 0.125, 0.375, 0.2349], ["P", 0.375, 0.125, 0.2349], ["P", 0.125, 0.875, 0.2349], ["P", 0.375, 0.625, 0.2349], ["P", 0.625, 0.375, 0.2349], ["P", 0.875, 0.125, 0.2349], ["P", 0.625, 0.875, 0.2349], ["P", 0.875, 0.625, 0.2349], ["In", 0.0, 0.25, 0.1879], ["In", 0.25, 0.0, 0.1879], ["In", 0.0, 0.75, 0.1879], ["In", 0.25, 0.5, 0.1879], ["In", 0.5, 0.25, 0.1879], ["In", 0.75, 0.0, 0.1879], ["In", 0.5, 0.75, 0.1879], ["In", 0.75, 0.5, 0.1879], ["P", 0.125, 0.125, 0.1409], ["P", 0.375, 0.375, 0.1409], ["P", 0.125, 0.625, 0.1409], ["P", 0.375, 0.875, 0.1409], ["P", 0.625, 0.125, 0.1409], ["P", 0.875, 0.375, 0.1409], ["P", 0.625, 0.625, 0.1409], ["P", 0.875, 0.875, 0.1409], ["In", 0.9963, 0.0045, 0.0944], ["In", 0.2462, 0.2607, 0.0918], ["In", 0.9973, 0.5032, 0.0919], ["In", 0.2603, 0.7413, 0.0941], ["In", 0.5094, 0.9922, 0.0927], ["In", 0.7473, 0.2543, 0.0939], ["In", 0.4934, 0.5056, 0.0918], ["In", 0.7475, 0.7509, 0.092], ["P", 0.1253, 0.3926, 0.0396], ["P", 0.3914, 0.1354, 0.0499], ["P", 0.1312, 0.8746, 0.0524], ["P", 0.3588, 0.6137, 0.0414], ["P", 0.6417, 0.3987, 0.0484], ["P", 0.8727, 0.1297, 0.0467], ["P", 0.6281, 0.8683, 0.0378], ["P", 0.8701, 0.6263, 0.0432], ["In", 0.9901, 0.2665, 0.9994], ["In", 0.2436, 0.0205, 0.0143], ["In", 0.0052, 0.7578, 0.0053], ["In", 0.1905, 0.5177, 0.9728], ["In", 0.5317, 0.2573, 0.0086], ["In", 0.7786, 0.987, 0.9968], ["In", 0.4984, 0.7202, 0.9953], ["In", 0.7588, 0.5167, 0.9836], ["O", 0.6189, 0.6528, 0.6815], ["O", 0.7791, 0.0802, 0.7794], ["O", 0.7207, 0.4842, 0.7904], ["O", 0.0061, 0.2292, 0.707], ["Zr", 0.7741, 0.1811, 0.6144], ["Zr", 0.8302, 0.195, 0.8257], ["Zr", 0.7891, 0.9725, 0.5307], ["O", 0.0557, 0.0154, 0.658], ["O", 0.6704, 0.6144, 0.5016], ["O", 0.5492, 0.774, 0.8502], ["O", 0.0801, 0.6583, 0.9584], ["Zr", 0.5884, 0.0107, 0.6862], ["O", 0.2745, 0.0106, 0.9483], ["Zr", 0.1402, 0.1155, 0.9272], ["O", 0.1794, 0.8672, 0.7008], ["O", 0.1753, 0.4297, 0.6483], ["O", 0.6264, 0.4197, 0.6909], ["O", 0.7522, 0.8436, 0.9049], ["O", 0.8697, 0.6671, 0.5596], ["O", 0.6353, 0.6979, 0.763], ["O", 0.0212, 0.5112, 0.8553], ["O", 0.1741, 0.3648, 0.825], ["Zr", 0.1144, 0.9955, 0.7421], ["O", 0.0184, 0.4152, 0.5466], ["O", 0.7076, 0.0245, 0.5841], ["O", 0.1412, 0.6453, 0.5827], ["O", 0.4069, 0.7998, 0.6909], ["Zr", 0.9214, 0.9214, 0.64], ["O", 0.5873, 0.5715, 0.9661], ["O", 0.2281, 0.1176, 0.6896], ["O", 0.6233, 0.1581, 0.6441], ["O", 0.5692, 0.7209, 0.6006], ["O", 0.6543, 0.1569, 0.7203], ["O", 0.9961, 0.7808, 0.8858], ["O", 0.6661, 0.8798, 0.6542], ["Zr", 0.2019, 0.8016, 0.642], ["O", 0.2423, 0.4436, 0.5663], ["O", 0.9677, 0.2043, 0.6033], ["O", 0.3747, 0.1759, 0.7952], ["Zr", 0.0505, 0.2991, 0.7693], ["O", 0.8183, 0.6052, 0.9259], ["Zr", 0.7929, 0.2376, 0.9284], ["Zr", 0.9784, 0.6126, 0.9052], ["Zr", 0.4451, 0.6397, 0.8284], ["O", 0.5036, 0.5045, 0.7944], ["O", 0.9863, 0.218, 0.9301], ["Zr", 0.701, 0.6464, 0.5643], ["O", 0.3415, 0.5223, 0.9398], ["Zr", 0.3155, 0.3594, 0.6153], ["Zr", 0.4632, 0.6702, 0.655], ["O", 0.8025, 0.2984, 0.6621], ["Zr", 0.3911, 0.9378, 0.91], ["O", 0.242, 0.6579, 0.6762], ["O", 0.0082, 0.481, 0.7719], ["O", 0.897, 0.8512, 0.4976], ["Zr", 0.3446, 0.0951, 0.6377], ["Zr", 0.8582, 0.9208, 0.7855], ["Zr", 0.5379, 0.2762, 0.6799], ["O", 0.8141, 0.0561, 0.9363], ["Zr", 0.2725, 0.4964, 0.7013], ["Zr", 0.616, 0.413, 0.8351], ["O", 0.5142, 0.9857, 0.7457], ["O", 0.4378, 0.813, 0.9454], ["O", 0.2997, 0.5797, 0.845], ["O", 0.0745, 0.9909, 0.8923], ["O", 0.7136, 0.5197, 0.6059], ["Zr", 0.0373, 0.3449, 0.8791], ["O", 0.8559, 0.3194, 0.8742], ["O", 0.8281, 0.6382, 0.8403], ["Zr", 0.68, 0.9832, 0.8719], ["Zr", 0.5352, 0.2027, 0.9075], ["O", 0.6774, 0.0764, 0.4934], ["O", 0.4811, 0.9826, 0.631], ["O", 0.8959, 0.3328, 0.4853], ["O", 0.9401, 0.0083, 0.7324], ["O", 0.437, 0.1245, 0.692], ["Zr", 0.7893, 0.4696, 0.6589], ["O", 0.6957, 0.1576, 0.8768], ["O", 0.0539, 0.8142, 0.6152], ["O", 0.7924, 0.568, 0.7173], ["O", 0.3811, 0.1355, 0.885], ["O", 0.2077, 0.3629, 0.7396], ["O", 0.1074, 0.7025, 0.8177], ["O", 0.8984, 0.9043, 0.5775], ["O", 0.2891, 0.8736, 0.866], ["Zr", 0.5932, 0.8948, 0.5945], ["Zr", 0.8401, 0.1546, 0.7202], ["O", 0.6859, 0.8284, 0.5415], ["Zr", 0.302, 0.8769, 0.5533], ["O", 0.4361, 0.2386, 0.6171], ["O", 0.4209, 0.7589, 0.782], ["Zr", 0.2912, 0.763, 0.7371], ["O", 0.1604, 0.1508, 0.7658], ["O", 0.4839, 0.2812, 0.7432], ["O", 0.0258, 0.9418, 0.8001], ["Zr", 0.7052, 0.7049, 0.8724], ["O", 0.121, 0.1338, 0.9899], ["O", 0.4345, 0.5618, 0.7093], ["O", 0.8782, 0.7855, 0.6706], ["O", 0.1398, 0.8888, 0.5284], ["O", 0.6411, 0.1892, 0.9616], ["Zr", 0.5989, 0.5415, 0.7375], ["O", 0.451, 0.947, 0.5366], ["O", 0.5488, 0.0173, 0.9124], ["O", 0.4563, 0.313, 0.951], ["O", 0.1866, 0.2502, 0.8937], ["O", 0.8709, 0.7503, 0.7608], ["Zr", 0.0777, 0.1765, 0.6515], ["O", 0.9443, 0.5016, 0.6379], ["Zr", 0.0754, 0.4968, 0.5991], ["O", 0.2184, 0.2108, 0.614], ["O", 0.0661, 0.6524, 0.4997], ["O", 0.92, 0.8845, 0.9721], ["Zr", 0.8649, 0.5821, 0.7795], ["O", 0.8718, 0.2747, 0.7671], ["Zr", 0.1373, 0.8548, 0.8386], ["O", 0.8539, 0.0157, 0.8525], ["O", 0.1097, 0.1632, 0.5026], ["O", 0.2387, 0.598, 0.7552], ["Zr", 0.3155, 0.2579, 0.8472], ["O", 0.7911, 0.2441, 0.5556], ["O", 0.5713, 0.565, 0.8727], ["Zr", 0.0034, 0.768, 0.5518], ["O", 0.5697, 0.0124, 0.8229], ["O", 0.3416, 0.7534, 0.6016], ["Zr", 0.3113, 0.222, 0.7339], ["O", 0.8352, 0.3559, 0.9726], ["O", 0.7276, 0.8526, 0.8231], ["Zr", 0.1579, 0.5437, 0.8104], ["O", 0.7078, 0.9014, 0.7374], ["O", 0.3117, 0.7297, 0.5203], ["O", 0.6524, 0.2606, 0.8095], ["Zr", 0.5554, 0.1437, 0.7764], ["O", 0.9167, 0.0816, 0.5195], ["O", 0.2208, 0.8878, 0.7776], ["O", 0.8321, 0.0673, 0.6608], ["Zr", 0.957, 0.2467, 0.5382], ["Zr", 0.492, 0.4713, 0.9266], ["O", 0.4519, 0.3476, 0.8632], ["O", 0.3903, 0.5294, 0.6227], ["Zr", 0.5758, 0.8563, 0.7853], ["O", 0.3633, 0.3475, 0.6817], ["O", 0.0619, 0.4535, 0.93], ["O", 0.4522, 0.5304, 0.5325], ["O", 0.0026, 0.226, 0.8268], ["Zr", 0.3267, 0.5952, 0.5645], ["Zr", 0.7475, 0.7542, 0.7068], ["O", 0.6386, 0.3592, 0.9011], ["O", 0.2604, 0.9549, 0.6101], ["Zr", 0.92, 0.9238, 0.9086]]}, "structure_after_r2scan": {"lattice_angstrom": [[11.81, 0.0, 0.0], [0.0, 11.81, 0.0], [0.0, 0.0, 31.424]], "sites_fractional": [["In", 0.0273, 0.0048, 0.4801], ["In", 0.2175, 0.2359, 0.4601], ["In", 0.9878, 0.4976, 0.4805], ["In", 0.2027, 0.726, 0.4635], ["In", 0.5161, 0.9988, 0.4777], ["In", 0.7469, 0.2395, 0.474], ["In", 0.5102, 0.536, 0.4747], ["In", 0.766, 0.7484, 0.465], ["P", 0.1181, 0.3909, 0.4233], ["P", 0.3777, 0.1195, 0.4294], ["P", 0.1197, 0.8844, 0.4211], ["P", 0.367, 0.6265, 0.4234], ["P", 0.6154, 0.3765, 0.4317], ["P", 0.8787, 0.1171, 0.4247], ["P", 0.6214, 0.8712, 0.4243], ["P", 0.8781, 0.6116, 0.4221], ["In", 0.9932, 0.2479, 0.3781], ["In", 0.2528, 0.0003, 0.3757], ["In", 0.9959, 0.7484, 0.3762], ["In", 0.2517, 0.499, 0.3749], ["In", 0.5001, 0.2519, 0.3789], ["In", 0.7518, 0.001, 0.3776], ["In", 0.4966, 0.7487, 0.3763], ["In", 0.7435, 0.4926, 0.3781], ["P", 0.125, 0.125, 0.3288], ["P", 0.375, 0.375, 0.3288], ["P", 0.125, 0.625, 0.3288], ["P", 0.375, 0.875, 0.3288], ["P", 0.625, 0.125, 0.3288], ["P", 0.875, 0.375, 0.3288], ["P", 0.625, 0.625, 0.3288], ["P", 0.875, 0.875, 0.3288], ["In", 0.0, 0.0, 0.2819], ["In", 0.25, 0.25, 0.2819], ["In", 0.0, 0.5, 0.2819], ["In", 0.25, 0.75, 0.2819], ["In", 0.5, 0.0, 0.2819], ["In", 0.75, 0.25, 0.2819], ["In", 0.5, 0.5, 0.2819], ["In", 0.75, 0.75, 0.2819], ["P", 0.125, 0.375, 0.2349], ["P", 0.375, 0.125, 0.2349], ["P", 0.125, 0.875, 0.2349], ["P", 0.375, 0.625, 0.2349], ["P", 0.625, 0.375, 0.2349], ["P", 0.875, 0.125, 0.2349], ["P", 0.625, 0.875, 0.2349], ["P", 0.875, 0.625, 0.2349], ["In", 0.0, 0.25, 0.1879], ["In", 0.25, 0.0, 0.1879], ["In", 0.0, 0.75, 0.1879], ["In", 0.25, 0.5, 0.1879], ["In", 0.5, 0.25, 0.1879], ["In", 0.75, 0.0, 0.1879], ["In", 0.5, 0.75, 0.1879], ["In", 0.75, 0.5, 0.1879], ["P", 0.125, 0.125, 0.1409], ["P", 0.375, 0.375, 0.1409], ["P", 0.125, 0.625, 0.1409], ["P", 0.375, 0.875, 0.1409], ["P", 0.625, 0.125, 0.1409], ["P", 0.875, 0.375, 0.1409], ["P", 0.625, 0.625, 0.1409], ["P", 0.875, 0.875, 0.1409], ["In", 0.0012, 0.0004, 0.0939], ["In", 0.251, 0.2535, 0.0918], ["In", 0.0008, 0.4988, 0.0927], ["In", 0.2612, 0.7402, 0.0942], ["In", 0.5093, 0.9912, 0.0928], ["In", 0.7517, 0.2494, 0.0931], ["In", 0.4953, 0.5034, 0.0926], ["In", 0.75, 0.7477, 0.0932], ["P", 0.1283, 0.3823, 0.0413], ["P", 0.3944, 0.1313, 0.0469], ["P", 0.1382, 0.8748, 0.0503], ["P", 0.3576, 0.6061, 0.0427], ["P", 0.6405, 0.3925, 0.0481], ["P", 0.8768, 0.123, 0.0457], ["P", 0.6261, 0.8615, 0.0398], ["P", 0.8689, 0.6175, 0.0462], ["In", 0.9986, 0.2564, 0.9979], ["In", 0.2546, 0.0124, 0.0077], ["In", 0.0051, 0.7492, 0.01], ["In", 0.1958, 0.5059, 0.9774], ["In", 0.529, 0.2581, 0.0045], ["In", 0.7781, 0.9745, 0.9996], ["In", 0.5038, 0.7073, 0.9985], ["In", 0.759, 0.4978, 0.9876], ["O", 0.5889, 0.6891, 0.6807], ["O", 0.787, 0.0922, 0.7877], ["O", 0.6804, 0.4981, 0.782], ["O", 0.9901, 0.2326, 0.7051], ["Zr", 0.7656, 0.1934, 0.6107], ["Zr", 0.801, 0.2363, 0.8221], ["Zr", 0.7843, 0.9812, 0.5282], ["O", 0.0571, 0.0155, 0.649], ["O", 0.6505, 0.6304, 0.4979], ["O", 0.5183, 0.8138, 0.8546], ["O", 0.0836, 0.6429, 0.9662], ["Zr", 0.5729, 0.0243, 0.6859], ["O", 0.2832, 0.9988, 0.9405], ["Zr", 0.1393, 0.0992, 0.9232], ["O", 0.1603, 0.8941, 0.7091], ["O", 0.1564, 0.4528, 0.6477], ["O", 0.5942, 0.4569, 0.6881], ["O", 0.7349, 0.8311, 0.906], ["O", 0.8496, 0.6774, 0.5501], ["O", 0.6206, 0.7249, 0.7609], ["O", 0.0078, 0.5073, 0.8595], ["O", 0.1514, 0.3724, 0.8229], ["Zr", 0.1063, 0.0023, 0.756], ["O", 0.0102, 0.4233, 0.5442], ["O", 0.7072, 0.0384, 0.5831], ["O", 0.1099, 0.6458, 0.5744], ["O", 0.3711, 0.8326, 0.6857], ["Zr", 0.9103, 0.9288, 0.6361], ["O", 0.5858, 0.5643, 0.9664], ["O", 0.2213, 0.1471, 0.6856], ["O", 0.6177, 0.156, 0.6445], ["O", 0.5422, 0.7514, 0.5979], ["O", 0.6494, 0.1652, 0.7221], ["O", 0.9935, 0.7593, 0.8919], ["O", 0.6566, 0.9009, 0.6528], ["Zr", 0.1842, 0.8518, 0.6465], ["O", 0.2292, 0.4565, 0.5663], ["O", 0.9551, 0.2315, 0.6029], ["O", 0.3618, 0.1925, 0.7881], ["Zr", 0.0324, 0.3119, 0.7656], ["O", 0.8306, 0.5806, 0.9353], ["Zr", 0.8029, 0.2159, 0.9299], ["Zr", 0.983, 0.5937, 0.9147], ["Zr", 0.4001, 0.6773, 0.8342], ["O", 0.466, 0.5518, 0.7924], ["O", 0.9857, 0.1979, 0.9294], ["Zr", 0.6799, 0.6727, 0.5588], ["O", 0.3359, 0.5299, 0.9404], ["Zr", 0.3034, 0.3839, 0.6167], ["Zr", 0.4361, 0.7026, 0.651], ["O", 0.739, 0.3285, 0.6503], ["Zr", 0.4039, 0.9076, 0.9066], ["O", 0.2087, 0.6898, 0.6765], ["O", 0.9768, 0.4902, 0.7722], ["O", 0.8857, 0.8631, 0.4936], ["Zr", 0.34, 0.123, 0.6359], ["Zr", 0.8502, 0.9247, 0.7907], ["Zr", 0.5473, 0.2943, 0.6776], ["O", 0.8027, 0.0379, 0.9372], ["Zr", 0.2439, 0.5258, 0.6994], ["Zr", 0.5659, 0.4381, 0.8269], ["O", 0.4909, 0.0008, 0.7448], ["O", 0.4473, 0.7978, 0.9467], ["O", 0.2593, 0.5991, 0.8447], ["O", 0.0699, 0.9658, 0.8944], ["O", 0.6841, 0.5571, 0.6042], ["Zr", 0.0303, 0.3398, 0.8779], ["O", 0.8515, 0.3178, 0.8791], ["O", 0.7894, 0.6336, 0.8367], ["Zr", 0.6742, 0.9855, 0.8717], ["Zr", 0.535, 0.2125, 0.9028], ["O", 0.6678, 0.0791, 0.4934], ["O", 0.4668, 0.9998, 0.6309], ["O", 0.8964, 0.3377, 0.4835], ["O", 0.9367, 0.0109, 0.737], ["O", 0.4311, 0.1518, 0.6911], ["Zr", 0.7562, 0.4987, 0.655], ["O", 0.6999, 0.1608, 0.8756], ["O", 0.0467, 0.8178, 0.6145], ["O", 0.7685, 0.595, 0.7131], ["O", 0.3892, 0.1606, 0.8765], ["O", 0.1846, 0.3854, 0.738], ["O", 0.0624, 0.7054, 0.8151], ["O", 0.883, 0.8975, 0.5757], ["O", 0.2901, 0.8241, 0.8668], ["Zr", 0.5785, 0.9197, 0.5921], ["Zr", 0.8327, 0.1469, 0.7236], ["O", 0.6696, 0.847, 0.54], ["Zr", 0.284, 0.8935, 0.5527], ["O", 0.4328, 0.268, 0.6188], ["O", 0.4061, 0.7782, 0.781], ["Zr", 0.2742, 0.7753, 0.7365], ["O", 0.1482, 0.1682, 0.7657], ["O", 0.481, 0.3072, 0.7403], ["O", 0.0168, 0.9397, 0.8073], ["Zr", 0.6741, 0.7169, 0.8664], ["O", 0.1319, 0.1271, 0.9857], ["O", 0.3996, 0.6072, 0.7087], ["O", 0.8652, 0.8035, 0.6714], ["O", 0.1218, 0.8992, 0.5283], ["O", 0.64, 0.1982, 0.957], ["Zr", 0.5633, 0.5755, 0.7353], ["O", 0.4405, 0.9596, 0.538], ["O", 0.5394, 0.0201, 0.9102], ["O", 0.4542, 0.3181, 0.9473], ["O", 0.1727, 0.2296, 0.8852], ["O", 0.8498, 0.7646, 0.7616], ["Zr", 0.0657, 0.1803, 0.6498], ["O", 0.9152, 0.5095, 0.6341], ["Zr", 0.0525, 0.5033, 0.5981], ["O", 0.2075, 0.2339, 0.6128], ["O", 0.0576, 0.6639, 0.4939], ["O", 0.9116, 0.869, 0.9755], ["Zr", 0.8337, 0.5946, 0.7757], ["O", 0.847, 0.2903, 0.7606], ["Zr", 0.1248, 0.8361, 0.8442], ["O", 0.8485, 0.979, 0.8571], ["O", 0.1038, 0.1719, 0.5019], ["O", 0.2083, 0.6173, 0.7548], ["Zr", 0.2986, 0.2684, 0.8413], ["O", 0.7821, 0.2482, 0.5491], ["O", 0.5379, 0.5914, 0.8704], ["Zr", 0.9946, 0.7703, 0.5487], ["O", 0.5692, 0.032, 0.8203], ["O", 0.3054, 0.7735, 0.6008], ["Zr", 0.3011, 0.2529, 0.7287], ["O", 0.8386, 0.336, 0.9743], ["O", 0.7044, 0.8555, 0.8227], ["Zr", 0.1263, 0.551, 0.8089], ["O", 0.6935, 0.9284, 0.7371], ["O", 0.2987, 0.747, 0.5188], ["O", 0.6248, 0.2773, 0.8098], ["Zr", 0.5337, 0.16, 0.7743], ["O", 0.9188, 0.0836, 0.5247], ["O", 0.2112, 0.8876, 0.7864], ["O", 0.8414, 0.0895, 0.659], ["Zr", 0.9586, 0.254, 0.5356], ["Zr", 0.4851, 0.4815, 0.9245], ["O", 0.4092, 0.3865, 0.8526], ["O", 0.3672, 0.5576, 0.6221], ["Zr", 0.5558, 0.8779, 0.7843], ["O", 0.3461, 0.3798, 0.6826], ["O", 0.0699, 0.4339, 0.9324], ["O", 0.4319, 0.5474, 0.5322], ["O", 0.9766, 0.2429, 0.8217], ["Zr", 0.3025, 0.6123, 0.5627], ["Zr", 0.7275, 0.7793, 0.7053], ["O", 0.6038, 0.3772, 0.8883], ["O", 0.2527, 0.9853, 0.6078], ["Zr", 0.9087, 0.8993, 0.911]]}, "definitions": "The barrier for holes is the channel's valence edge less the insulator's, and that for electrons is the insulator's conduction edge less the channel's. By our own rule, the glass's valence edge passes over one filled level for every 20 anions, which in oxides usually puts it 0.2 to 0.7 eV under the highest, and with nitrogen can put it further. Its conduction edge passes over up to as many empty levels that are spread over fewer than ten atoms.", "run_times": ["r²SCAN and HSE06 on the channel's crystal in our DFT code (8 atoms): 28 s on 16 vCPUs (AMD EPYC).", "melt, quench and vibrations of the glass with PET-MAD, 6 runs (99 atoms): 888 to 1,535 s each on 4 vCPUs (AMD EPYC, Intel Xeon).", "r²SCAN relaxation of the glass in our DFT code, 6 runs (99 atoms): 70 to 394 s each on 16 vCPUs (AMD EPYC, Intel Xeon).", "levels of the glass in our DFT code, once with HSE06 and twice with dielectric-dependent PBE0, 6 runs (99 atoms): 195 to 486 s each on 16 vCPUs (AMD EPYC, Intel Xeon).", "melt and quench of the insulator on the channel with PET-MAD, 10 runs (238 atoms): 1,164 to 1,743 s each on 16 vCPUs (AMD EPYC).", "r²SCAN relaxation of the stack in our DFT code, 10 runs (238 atoms): 223 to 431 s each on 16 vCPUs (AMD EPYC, Intel Xeon)."]}